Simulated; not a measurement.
{"formula": "ZnS", "space_group": "P3m1", "property": "electric field gradients and quadrupole couplings", "method": {"name": "r²SCAN", "program": "dft", "known_error": "In our tests on 74 crystals, 83 quadrupole couplings of various elements lay typically 10% from the measured ones, and within 25% four times in five, though small ones can be far off."}, "notes": ["The gradients are for atoms at rest. Vzz is the tensor's principal value of largest size. A coupling is the size of eQVzz/h, for the isotope's tabulated quadrupole moment Q (Stone, IAEA, INDC(NDS)-0833, 2021). A site's number counts its element's sites in the structure's order.", "The remaining notes are on the crystal's structure and ground state.", "The gap in r²SCAN is typically 20 to 30% too narrow, by our tests."], "structure": {"cell": {"a": 3.81, "c": 56.044}, "sites": [["Zn", "1a", 0, 0, 0], ["Zn", "1a", 0, 0, 0.1112], ["Zn", "1a", 0, 0, 0.2778], ["Zn", "1a", 0, 0, 0.4443], ["Zn", "1a", 0, 0, 0.5556], ["Zn", "1a", 0, 0, 0.7778], ["Zn", "1b", "1/3", "2/3", 0.0556], ["Zn", "1b", "1/3", "2/3", 0.2222], ["Zn", "1b", "1/3", "2/3", 0.3888], ["Zn", "1b", "1/3", "2/3", 0.6111], ["Zn", "1b", "1/3", "2/3", 0.7223], ["Zn", "1b", "1/3", "2/3", 0.8889], ["Zn", "1c", "2/3", "1/3", 0.1667], ["Zn", "1c", "2/3", "1/3", 0.3333], ["Zn", "1c", "2/3", "1/3", 0.4999], ["Zn", "1c", "2/3", "1/3", 0.6667], ["Zn", "1c", "2/3", "1/3", 0.8333], ["Zn", "1c", "2/3", "1/3", 0.9445], ["S", "1a", 0, 0, 0.0416], ["S", "1a", 0, 0, 0.1528], ["S", "1a", 0, 0, 0.3194], ["S", "1a", 0, 0, 0.486], ["S", "1a", 0, 0, 0.5972], ["S", "1a", 0, 0, 0.8194], ["S", "1b", "1/3", "2/3", 0.0973], ["S", "1b", "1/3", "2/3", 0.2639], ["S", "1b", "1/3", "2/3", 0.4305], ["S", "1b", "1/3", "2/3", 0.6527], ["S", "1b", "1/3", "2/3", 0.7639], ["S", "1b", "1/3", "2/3", 0.9306], ["S", "1c", "2/3", "1/3", 0.2084], ["S", "1c", "2/3", "1/3", 0.3749], ["S", "1c", "2/3", "1/3", 0.5416], ["S", "1c", "2/3", "1/3", 0.7084], ["S", "1c", "2/3", "1/3", 0.8749], ["S", "1c", "2/3", "1/3", 0.9861]], "relaxed_in": "r²SCAN", "starting_structure": "a calculated one from the Materials Project"}, "values": {"sites": {"Zn1": {"Vzz_1e21_V_per_m2": 0.027, "asymmetry": 0.0, "Vzz_axis": "along c (towards a neighbouring S)", "isotope": "67Zn", "quadrupole_coupling_size_MHz": 0.079, "highest_NQR_line_MHz": 0.024}, "Zn2": {"Vzz_1e21_V_per_m2": 0.041, "asymmetry": 0.0, "Vzz_axis": "along c (towards a neighbouring S)", "isotope": "67Zn", "quadrupole_coupling_size_MHz": 0.12, "highest_NQR_line_MHz": 0.036}, "Zn3": {"Vzz_1e21_V_per_m2": 0.009, "asymmetry": 0.0, "Vzz_axis": "along c (towards a neighbouring S)", "isotope": "67Zn", "quadrupole_coupling_size_MHz": 0.027, "highest_NQR_line_MHz": 0.008}, "Zn4": {"Vzz_1e21_V_per_m2": 0.024, "asymmetry": 0.0, "Vzz_axis": "along c (towards a neighbouring S)", "isotope": "67Zn", "quadrupole_coupling_size_MHz": 0.072, "highest_NQR_line_MHz": 0.021}, "Zn5": {"Vzz_1e21_V_per_m2": 0.039, "asymmetry": 0.0, "Vzz_axis": "along c (towards a neighbouring S)", "isotope": "67Zn", "quadrupole_coupling_size_MHz": 0.114, "highest_NQR_line_MHz": 0.034}, "Zn6": {"Vzz_1e21_V_per_m2": 0.009, "asymmetry": 0.0, "Vzz_axis": "along c (towards a neighbouring S)", "isotope": "67Zn", "quadrupole_coupling_size_MHz": 0.027, "highest_NQR_line_MHz": 0.008}, "Zn7": {"Vzz_1e21_V_per_m2": -0.077, "asymmetry": 0.0, "Vzz_axis": "along c (towards a neighbouring S)", "isotope": "67Zn", "quadrupole_coupling_size_MHz": 0.228, "highest_NQR_line_MHz": 0.068}, "Zn8": {"Vzz_1e21_V_per_m2": 0.009, "asymmetry": 0.0, "Vzz_axis": "along c (towards a neighbouring S)", "isotope": "67Zn", "quadrupole_coupling_size_MHz": 0.027, "highest_NQR_line_MHz": 0.008}, "Zn9": {"Vzz_1e21_V_per_m2": 0.007, "asymmetry": 0.0, "Vzz_axis": "along c (towards a neighbouring S)", "isotope": "67Zn", "quadrupole_coupling_size_MHz": 0.021, "highest_NQR_line_MHz": 0.006}, "Zn10": {"Vzz_1e21_V_per_m2": 0.026, "asymmetry": 0.0, "Vzz_axis": "along c (towards a neighbouring S)", "isotope": "67Zn", "quadrupole_coupling_size_MHz": 0.077, "highest_NQR_line_MHz": 0.023}, "Zn11": {"Vzz_1e21_V_per_m2": 0.04, "asymmetry": 0.0, "Vzz_axis": "along c (towards a neighbouring S)", "isotope": "67Zn", "quadrupole_coupling_size_MHz": 0.118, "highest_NQR_line_MHz": 0.035}, "Zn12": {"Vzz_1e21_V_per_m2": -0.077, "asymmetry": 0.0, "Vzz_axis": "along c (towards a neighbouring S)", "isotope": "67Zn", "quadrupole_coupling_size_MHz": 0.228, "highest_NQR_line_MHz": 0.068}, "Zn13": {"Vzz_1e21_V_per_m2": 0.01, "asymmetry": 0.0, "Vzz_axis": "along c (towards a neighbouring S)", "isotope": "67Zn", "quadrupole_coupling_size_MHz": 0.03, "highest_NQR_line_MHz": 0.009}, "Zn14": {"Vzz_1e21_V_per_m2": 0.009, "asymmetry": 0.0, "Vzz_axis": "along c (towards a neighbouring S)", "isotope": "67Zn", "quadrupole_coupling_size_MHz": 0.026, "highest_NQR_line_MHz": 0.008}, "Zn15": {"Vzz_1e21_V_per_m2": -0.078, "asymmetry": 0.0, "Vzz_axis": "along c (towards a neighbouring S)", "isotope": "67Zn", "quadrupole_coupling_size_MHz": 0.231, "highest_NQR_line_MHz": 0.069}, "Zn16": {"Vzz_1e21_V_per_m2": -0.078, "asymmetry": 0.0, "Vzz_axis": "along c (towards a neighbouring S)", "isotope": "67Zn", "quadrupole_coupling_size_MHz": 0.23, "highest_NQR_line_MHz": 0.069}, "Zn17": {"Vzz_1e21_V_per_m2": 0.025, "asymmetry": 0.0, "Vzz_axis": "along c (towards a neighbouring S)", "isotope": "67Zn", "quadrupole_coupling_size_MHz": 0.074, "highest_NQR_line_MHz": 0.022}, "Zn18": {"Vzz_1e21_V_per_m2": 0.04, "asymmetry": 0.0, "Vzz_axis": "along c (towards a neighbouring S)", "isotope": "67Zn", "quadrupole_coupling_size_MHz": 0.118, "highest_NQR_line_MHz": 0.035}, "S1": {"Vzz_1e21_V_per_m2": 0.079, "asymmetry": 0.0, "isotope": "33S", "quadrupole_coupling_size_MHz": 0.133, "highest_NQR_line_MHz": 0.066}, "S2": {"Vzz_1e21_V_per_m2": 0.014, "asymmetry": 0.0, "isotope": "33S", "quadrupole_coupling_size_MHz": 0.023, "highest_NQR_line_MHz": 0.012}, "S3": {"Vzz_1e21_V_per_m2": 0.006, "asymmetry": 0.0, "isotope": "33S", "quadrupole_coupling_size_MHz": 0.0096, "highest_NQR_line_MHz": 0.0048}, "S4": {"Vzz_1e21_V_per_m2": 0.078, "asymmetry": 0.0, "isotope": "33S", "quadrupole_coupling_size_MHz": 0.13, "highest_NQR_line_MHz": 0.065}, "S5": {"Vzz_1e21_V_per_m2": 0.013, "asymmetry": 0.0, "isotope": "33S", "quadrupole_coupling_size_MHz": 0.021, "highest_NQR_line_MHz": 0.011}, "S6": {"Vzz_1e21_V_per_m2": 0.006, "asymmetry": 0.0, "isotope": "33S", "quadrupole_coupling_size_MHz": 0.0093, "highest_NQR_line_MHz": 0.0046}, "S7": {"Vzz_1e21_V_per_m2": 0.2, "asymmetry": 0.0, "isotope": "33S", "quadrupole_coupling_size_MHz": 0.337, "highest_NQR_line_MHz": 0.169}, "S8": {"Vzz_1e21_V_per_m2": 0.006, "asymmetry": 0.0, "isotope": "33S", "quadrupole_coupling_size_MHz": 0.0093, "highest_NQR_line_MHz": 0.0046}, "S9": {"Vzz_1e21_V_per_m2": 0.006, "asymmetry": 0.0, "isotope": "33S", "quadrupole_coupling_size_MHz": 0.01, "highest_NQR_line_MHz": 0.005}, "S10": {"Vzz_1e21_V_per_m2": 0.077, "asymmetry": 0.0, "isotope": "33S", "quadrupole_coupling_size_MHz": 0.129, "highest_NQR_line_MHz": 0.065}, "S11": {"Vzz_1e21_V_per_m2": 0.013, "asymmetry": 0.0, "isotope": "33S", "quadrupole_coupling_size_MHz": 0.021, "highest_NQR_line_MHz": 0.011}, "S12": {"Vzz_1e21_V_per_m2": 0.2, "asymmetry": 0.0, "isotope": "33S", "quadrupole_coupling_size_MHz": 0.337, "highest_NQR_line_MHz": 0.168}, "S13": {"Vzz_1e21_V_per_m2": 0.006, "asymmetry": 0.0, "isotope": "33S", "quadrupole_coupling_size_MHz": 0.01, "highest_NQR_line_MHz": 0.005}, "S14": {"Vzz_1e21_V_per_m2": 0.005, "asymmetry": 0.0, "isotope": "33S", "quadrupole_coupling_size_MHz": 0.0089, "highest_NQR_line_MHz": 0.0045}, "S15": {"Vzz_1e21_V_per_m2": 0.2, "asymmetry": 0.0, "isotope": "33S", "quadrupole_coupling_size_MHz": 0.336, "highest_NQR_line_MHz": 0.168}, "S16": {"Vzz_1e21_V_per_m2": 0.2, "asymmetry": 0.0, "isotope": "33S", "quadrupole_coupling_size_MHz": 0.335, "highest_NQR_line_MHz": 0.168}, "S17": {"Vzz_1e21_V_per_m2": 0.078, "asymmetry": 0.0, "isotope": "33S", "quadrupole_coupling_size_MHz": 0.131, "highest_NQR_line_MHz": 0.065}, "S18": {"Vzz_1e21_V_per_m2": 0.014, "asymmetry": 0.0, "isotope": "33S", "quadrupole_coupling_size_MHz": 0.023, "highest_NQR_line_MHz": 0.012}}}, "ground_state": {"method": "r²SCAN", "program": "dft", "energy_above_hull_meV_per_atom": 0, "magnetic_order": "none"}, "run_times": {"this_property": ["r²SCAN single point with electric field gradients (36 atoms, 100 k-points): 19 s on 16 vCPUs (AMD EPYC)."]}}